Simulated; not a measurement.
{"formula": "Sr2AlZrS5", "space_group": "Cmc2_1", "property": "orbital make-up of the electronic states", "method": {"name": "r²SCAN, with Löwdin's projections of the states", "program": "our DFT code", "known_error": "In our tests on 61 crystals, our DFT code and VASP agreed within 0.05 eV on a centre and 1 point on a share nine times in ten, but another choice of orbitals often changes a share by 10 to 60% of itself, and typically moves a centre by 0.1 eV, or by 0.3 for an early metal's d and 0.7 for a metal's p."}, "notes": ["Our DFT code projects the states on free atoms' orbitals, made orthogonal by Löwdin's method, and our own script averages over energy, so counts and shares are approximate.", "A shell's centre is the mean energy of the middle 80% of its filled states, over all its element's atoms, and its marks are the means around their 10% and 90% points. Its count includes its share of the bonds, so a formally empty shell has one too.", "Energies are from the Fermi level, and states are counted down to −17 eV. A shell may have gaps between its marks, so its centre is a mean and needn't be a level. Weight in a distant band can pull a mark far out, and the centre too.", "Densities of states are of both spins, and are converged to about 5%, except beside narrow peaks and in dips. Those at the Fermi level are averaged over about 0.1 eV, so beside a steep edge they take in its tail.", "The rest of the states lies in shells that aren't named, such as most elements' outer s, or in no orbital, as between the atoms. Most metals' empty p shells aren't projected on, so their neighbours' counts and shares take in part of that weight.", "The empty d shell of Sr is projected on for the shares, and not for the counts.", "The d shell of Sr is wide enough to take in part of the neighbours' states, so its weight at the Fermi level can be too high."], "caution": "The crystal's structure or ground state is in some doubt; see the notes after the results.", "structure": {"cell": {"a": 3.826, "b": 17.259, "c": 12.468}, "sites": [["Sr", "4a", 0, 0.1181, 0], ["Sr", "4a", 0, 0.1332, 0.3639], ["Al", "4a", 0, 0.4417, 0.2536], ["Zr", "4a", 0, 0.2079, 0.6559], ["S", "4a", 0, 0.0467, 0.6521], ["S", "4a", 0, 0.2937, 0.0162], ["S", "4a", 0, 0.3143, 0.3062], ["S", "4a", 0, 0.352, 0.6779], ["S", "4a", 0, 0.4981, 0.9081]], "relaxed_in": "r²SCAN", "starting_structure": "a calculated one from the Alexandria database"}, "values": {"filled_shells": {"Al 3p": {"electrons_per_atom": 1.6, "centre_eV": null, "lower_mark_eV": null, "upper_mark_eV": -4.8}, "Zr 4d": {"electrons_per_atom": 2.8, "centre_eV": null, "lower_mark_eV": null, "upper_mark_eV": -0.2}, "S 3p": {"electrons_per_atom": 5.0, "centre_eV": -4.61, "lower_mark_eV": -6.4, "upper_mark_eV": -3.4}}, "states_at_the_fermi_level_per_eV_per_atom": 0.25, "mean_states_per_eV_per_atom_in_ranges_from_the_fermi_level": {"−1.5 to 0 eV": 0.074, "−0.3 to 0 eV": 0.22, "0 to 0.3 eV": 0.37, "0 to 1.5 eV": 0.41}, "shares_at_the_fermi_level_percent": {"Zr 4d": 73, "S 3p": 12, "Sr 4d": 8, "Al 3p": 1, "the rest": 7}, "states_at_the_fermi_level_per_eV_per_atom_of_its_element": {"Sr 4d": 0.089, "Al 3p": 0.013, "Zr 4d": 1.66, "S 3p": 0.054}}, "ground_state": {"method": "r²SCAN", "program": "our DFT code", "energy_above_hull_meV_per_atom": 65, "magnetic_order": "ferromagnetic", "kind_of_order_is_decided_in_this_method": false}, "notes_on_the_results": {"notes": ["Part of Al 3p lies far down, among the s bands, which pull its lower mark down to −15.1 eV, and can pull its centre too, which comes out at −9.06 eV, so neither is given as a value.", "Part of Zr 4d lies far down, among the s bands, which pull its lower mark down to −10.4 eV, and can pull its centre too, which comes out at −4.10 eV, so neither is given as a value.", "Within 1.5 eV of the Fermi level the density of states, per eV and atom and averaged over about 0.1 eV, is highest (0.67) at +0.30 eV. It stays above half of that from +0.18 to +1.18 eV. Unaveraged, it is under 0.002, as in a gap or a very light band, from about −2.88 to −0.98 eV.", "The remaining notes are on the crystal's structure and ground state.", "The magnetic order is undecided, since the lowest states are too close to rank with confidence. DFT often gives a metal weak moments that the real one lacks, so this one's may not be real."]}, "run_times": {"this_property": ["Our DFT code, r²SCAN single point with density of states, 2 runs (18 atoms, 300 k-points, 1,944-point k-mesh for the density of states, spin-polarised): 6.6 to 9.7 min each on 16 vCPUs (AMD EPYC).", "Of these, the runs added for the analysis of the shells used 1.8 vCPU-hours.", "Of these, the runs added for the analysis of the Fermi level used 2.6 vCPU-hours."]}}